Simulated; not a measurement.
{"series": "On CoCl₂(10-14) with one added CoCl₂ unit, one Co atom takes one I after another", "what_changes": "their number", "about": "These values are gathered from the members' own records, and the series may have further members that aren't given here. A pair of members is compared in the methods that have both. The methods disagree on it if two put it in opposite orders, each by more than any stated margin, and it's otherwise too close to tell if one is within that margin. Signs are counted likewise. A percentage is null where the mean size is within the margin. Agreement between methods doesn't show that they're right.", "quantities": [{"quantity": "the energy to take up the last ligand from its acid, in eV", "methods_and_checks": ["A model of a step in thermal atomic layer etching. Materials and reagents are varied systematically, so this pair needn't be a known or workable etch. Each value is the energy of its equation's right side less the left, so a large positive one is a very unfavourable step. What isn't in square brackets is a gas. Each gas is the one written molecule, though some would condense or form dimers, as those of Al and Ga do strongly. Plane-wave PAW DFT, with no zero-point terms. Learned potentials proposed the structures, r²SCAN+rVV10 converged them, and any other method is a single point on those. RPBE has no dispersion term, so can put a state that dispersion binds, as it does a large adsorbed molecule, far too high. This sort missed our check against the temperatures at which chlorosilanes and TiCl₄ begin to etch fluoride powders, which tests only an order. Over 17 cases, the energy of an atom's whole removal from one flat face in r²SCAN+rVV10 put 28 of 38 like pairs (74%) in the measured order, where the mark was 75% and chance gives 50%. Those cases rest on seven slabs, and no other ligand or sort of surface was tested. With two or more ligands on the atom, one search alone can miss a far lower form. "], "members": [{"member": "1", "note": "[surface] + HI → [Co with 1 I] + HCl. It starts from a rebuilt surface, 0.15 eV below the prepared one in r²SCAN+rVV10, in which the Co atom has moved 2.9 Å and has 4 Cl as neighbours. HSE06-D3(BJ) and rev-vdW-DF2 are less sure here.", "r²SCAN+rVV10": -0.21, "HSE06-D3(BJ)": -0.32, "rev-vdW-DF2": -0.31, "RPBE": -0.17, "ωB97M-V": -0.18}, {"member": "2", "note": "[Co with 1 I] + HI → [Co with 2 I] + HCl. It starts from a rebuilt surface, 0.15 eV below the prepared one in r²SCAN+rVV10, in which the Co atom has moved 2.9 Å and has 4 Cl as neighbours. HSE06-D3(BJ), RPBE and rev-vdW-DF2 are less sure here.", "r²SCAN+rVV10": -0.18, "HSE06-D3(BJ)": -0.24, "rev-vdW-DF2": -0.24, "RPBE": -0.2}], "agreement": {"margin": 0.03, "all methods but RPBE": {"on_each_member's_sign": {"agree": 2, "disagree": 0}, "on_each_pair's_order": {"agree": 0, "disagree": 0, "too_close_to_tell": 1}}, "all methods": {"on_each_member's_sign": {"agree": 2, "disagree": 0}, "on_each_pair's_order": {"agree": 0, "disagree": 0, "too_close_to_tell": 1}}, "HSE06-D3(BJ) against r²SCAN+rVV10": {"on_each_member's_sign": {"agree": 2, "disagree": 0}, "on_each_pair's_order": {"agree": 0, "disagree": 0, "too_close_to_tell": 1}, "mean_difference": -0.085, "mean_absolute_difference_as_percent_of_the_mean_size": 43.6, "mean_absolute_difference_in_changes_between_members_as_percent_of_their_mean_size": null}, "rev-vdW-DF2 against r²SCAN+rVV10": {"on_each_member's_sign": {"agree": 2, "disagree": 0}, "on_each_pair's_order": {"agree": 0, "disagree": 0, "too_close_to_tell": 1}, "mean_difference": -0.08, "mean_absolute_difference_as_percent_of_the_mean_size": 41.0, "mean_absolute_difference_in_changes_between_members_as_percent_of_their_mean_size": null}, "RPBE against r²SCAN+rVV10": {"on_each_member's_sign": {"agree": 2, "disagree": 0}, "on_each_pair's_order": {"agree": 0, "disagree": 0, "too_close_to_tell": 1}, "mean_difference": 0.01, "mean_absolute_difference_as_percent_of_the_mean_size": 15.4, "mean_absolute_difference_in_changes_between_members_as_percent_of_their_mean_size": null}}}, {"quantity": "the energy for the atom to leave with its ligands, in eV", "methods_and_checks": ["A model of a step in thermal atomic layer etching. Materials and reagents are varied systematically, so this pair needn't be a known or workable etch. Each value is the energy of its equation's right side less the left, so a large positive one is a very unfavourable step. What isn't in square brackets is a gas. Each gas is the one written molecule, though some would condense or form dimers, as those of Al and Ga do strongly. Plane-wave PAW DFT, with no zero-point terms. Learned potentials proposed the structures, r²SCAN+rVV10 converged them, and any other method is a single point on those. RPBE has no dispersion term, so can put a state that dispersion binds, as it does a large adsorbed molecule, far too high. This sort missed our check against the temperatures at which chlorosilanes and TiCl₄ begin to etch fluoride powders, which tests only an order. Over 17 cases, the energy of an atom's whole removal from one flat face in r²SCAN+rVV10 put 28 of 38 like pairs (74%) in the measured order, where the mark was 75% and chance gives 50%. Those cases rest on seven slabs, and no other ligand or sort of surface was tested. With two or more ligands on the atom, one search alone can miss a far lower form. "], "members": [{"member": "1", "note": "[Co with 1 I] → [vacancy] + CoClI. It starts from a rebuilt surface, 0.15 eV below the prepared one in r²SCAN+rVV10, in which the Co atom has moved 2.9 Å and has 4 Cl as neighbours. HSE06-D3(BJ) and rev-vdW-DF2 are less sure here.", "r²SCAN+rVV10": 1.59, "HSE06-D3(BJ)": 1.5, "rev-vdW-DF2": 1.55, "RPBE": 0.33, "ωB97M-V": 1.36}, {"member": "2", "note": "[Co with 2 I] → [vacancy] + CoI₂. It starts from a rebuilt surface, 0.15 eV below the prepared one in r²SCAN+rVV10, in which the Co atom has moved 2.9 Å and has 4 Cl as neighbours. HSE06-D3(BJ), RPBE and rev-vdW-DF2 are less sure here.", "r²SCAN+rVV10": 1.56, "HSE06-D3(BJ)": 1.52, "rev-vdW-DF2": 1.58, "RPBE": 0.31}], "agreement": {"margin": 0.03, "all methods but RPBE": {"on_each_member's_sign": {"agree": 2, "disagree": 0}, "on_each_pair's_order": {"agree": 0, "disagree": 0, "too_close_to_tell": 1}}, "all methods": {"on_each_member's_sign": {"agree": 2, "disagree": 0}, "on_each_pair's_order": {"agree": 0, "disagree": 0, "too_close_to_tell": 1}}, "HSE06-D3(BJ) against r²SCAN+rVV10": {"on_each_member's_sign": {"agree": 2, "disagree": 0}, "on_each_pair's_order": {"agree": 0, "disagree": 0, "too_close_to_tell": 1}, "mean_difference": -0.065, "mean_absolute_difference_as_percent_of_the_mean_size": 4.1, "mean_absolute_difference_in_changes_between_members_as_percent_of_their_mean_size": 166.7}, "rev-vdW-DF2 against r²SCAN+rVV10": {"on_each_member's_sign": {"agree": 2, "disagree": 0}, "on_each_pair's_order": {"agree": 0, "disagree": 0, "too_close_to_tell": 1}, "mean_difference": -0.01, "mean_absolute_difference_as_percent_of_the_mean_size": 1.9, "mean_absolute_difference_in_changes_between_members_as_percent_of_their_mean_size": 200.0}, "RPBE against r²SCAN+rVV10": {"on_each_member's_sign": {"agree": 2, "disagree": 0}, "on_each_pair's_order": {"agree": 0, "disagree": 0, "too_close_to_tell": 1}, "mean_difference": -1.25, "mean_absolute_difference_as_percent_of_the_mean_size": 79.7, "mean_absolute_difference_in_changes_between_members_as_percent_of_their_mean_size": 33.3}}}, {"quantity": "the energy of the whole removal from this site, in eV", "methods_and_checks": ["A model of a step in thermal atomic layer etching. Materials and reagents are varied systematically, so this pair needn't be a known or workable etch. Each value is the energy of its equation's right side less the left, so a large positive one is a very unfavourable step. What isn't in square brackets is a gas. Each gas is the one written molecule, though some would condense or form dimers, as those of Al and Ga do strongly. Plane-wave PAW DFT, with no zero-point terms. Learned potentials proposed the structures, r²SCAN+rVV10 converged them, and any other method is a single point on those. RPBE has no dispersion term, so can put a state that dispersion binds, as it does a large adsorbed molecule, far too high. This sort missed our check against the temperatures at which chlorosilanes and TiCl₄ begin to etch fluoride powders, which tests only an order. Over 17 cases, the energy of an atom's whole removal from one flat face in r²SCAN+rVV10 put 28 of 38 like pairs (74%) in the measured order, where the mark was 75% and chance gives 50%. Those cases rest on seven slabs, and no other ligand or sort of surface was tested. With two or more ligands on the atom, one search alone can miss a far lower form. "], "members": [{"member": "1", "note": "[surface] + HI → [vacancy] + CoClI + HCl. It starts from a rebuilt surface, 0.15 eV below the prepared one in r²SCAN+rVV10, in which the Co atom has moved 2.9 Å and has 4 Cl as neighbours. HSE06-D3(BJ) and rev-vdW-DF2 are less sure here.", "r²SCAN+rVV10": 1.38, "HSE06-D3(BJ)": 1.18, "rev-vdW-DF2": 1.24, "RPBE": 0.16, "ωB97M-V": 1.18}, {"member": "2", "note": "[surface] + 2 HI → [vacancy] + CoI₂ + 2 HCl. It starts from a rebuilt surface, 0.15 eV below the prepared one in r²SCAN+rVV10, in which the Co atom has moved 2.9 Å and has 4 Cl as neighbours. HSE06-D3(BJ), RPBE and rev-vdW-DF2 are less sure here.", "r²SCAN+rVV10": 1.17, "HSE06-D3(BJ)": 0.96, "rev-vdW-DF2": 1.03, "RPBE": -0.07, "ωB97M-V": 1.01}], "agreement": {"margin": 0.03, "all methods but RPBE": {"on_each_member's_sign": {"agree": 2, "disagree": 0}, "on_each_pair's_order": {"agree": 1, "disagree": 0}}, "all methods": {"on_each_member's_sign": {"agree": 1, "disagree": 1}, "on_each_pair's_order": {"agree": 1, "disagree": 0}}, "HSE06-D3(BJ) against r²SCAN+rVV10": {"on_each_member's_sign": {"agree": 2, "disagree": 0}, "on_each_pair's_order": {"agree": 1, "disagree": 0}, "mean_difference": -0.205, "mean_absolute_difference_as_percent_of_the_mean_size": 16.1, "mean_absolute_difference_in_changes_between_members_as_percent_of_their_mean_size": 4.8}, "rev-vdW-DF2 against r²SCAN+rVV10": {"on_each_member's_sign": {"agree": 2, "disagree": 0}, "on_each_pair's_order": {"agree": 1, "disagree": 0}, "mean_difference": -0.14, "mean_absolute_difference_as_percent_of_the_mean_size": 11.0, "mean_absolute_difference_in_changes_between_members_as_percent_of_their_mean_size": 0.0}, "ωB97M-V against r²SCAN+rVV10": {"on_each_member's_sign": {"agree": 2, "disagree": 0}, "on_each_pair's_order": {"agree": 1, "disagree": 0}, "mean_difference": -0.18, "mean_absolute_difference_as_percent_of_the_mean_size": 14.1, "mean_absolute_difference_in_changes_between_members_as_percent_of_their_mean_size": 19.0}, "RPBE against r²SCAN+rVV10": {"on_each_member's_sign": {"agree": 1, "disagree": 1}, "on_each_pair's_order": {"agree": 1, "disagree": 0}, "mean_difference": -1.23, "mean_absolute_difference_as_percent_of_the_mean_size": 96.5, "mean_absolute_difference_in_changes_between_members_as_percent_of_their_mean_size": 9.5}}}, {"quantity": "the energy of the whole removal from the bulk crystal, in eV", "methods_and_checks": ["A model of a step in thermal atomic layer etching. Materials and reagents are varied systematically, so this pair needn't be a known or workable etch. Each value is the energy of its equation's right side less the left, so a large positive one is a very unfavourable step. What isn't in square brackets is a gas. Each gas is the one written molecule, though some would condense or form dimers, as those of Al and Ga do strongly. Plane-wave PAW DFT, with no zero-point terms. Learned potentials proposed the structures, r²SCAN+rVV10 converged them, and any other method is a single point on those. RPBE has no dispersion term, so can put a state that dispersion binds, as it does a large adsorbed molecule, far too high. This sort missed our check against the temperatures at which chlorosilanes and TiCl₄ begin to etch fluoride powders, which tests only an order. Over 17 cases, the energy of an atom's whole removal from one flat face in r²SCAN+rVV10 put 28 of 38 like pairs (74%) in the measured order, where the mark was 75% and chance gives 50%. Those cases rest on seven slabs, and no other ligand or sort of surface was tested. With two or more ligands on the atom, one search alone can miss a far lower form. "], "members": [{"member": "1", "note": "[Co's share of the crystal] + HI → CoClI + HCl.", "r²SCAN+rVV10": 2.12, "HSE06-D3(BJ)": 2.15, "rev-vdW-DF2": 1.69, "RPBE": 0.56, "ωB97M-V": 2.22}, {"member": "2", "note": "[Co's share of the crystal] + 2 HI → CoI₂ + 2 HCl.", "r²SCAN+rVV10": 1.91, "HSE06-D3(BJ)": 1.93, "rev-vdW-DF2": 1.48, "RPBE": 0.33, "ωB97M-V": 2.06}], "agreement": {"margin": 0.03, "all methods but RPBE": {"on_each_member's_sign": {"agree": 2, "disagree": 0}, "on_each_pair's_order": {"agree": 1, "disagree": 0}}, "all methods": {"on_each_member's_sign": {"agree": 2, "disagree": 0}, "on_each_pair's_order": {"agree": 1, "disagree": 0}}, "HSE06-D3(BJ) against r²SCAN+rVV10": {"on_each_member's_sign": {"agree": 2, "disagree": 0}, "on_each_pair's_order": {"agree": 1, "disagree": 0}, "mean_difference": 0.025, "mean_absolute_difference_as_percent_of_the_mean_size": 1.2, "mean_absolute_difference_in_changes_between_members_as_percent_of_their_mean_size": 4.8}, "rev-vdW-DF2 against r²SCAN+rVV10": {"on_each_member's_sign": {"agree": 2, "disagree": 0}, "on_each_pair's_order": {"agree": 1, "disagree": 0}, "mean_difference": -0.43, "mean_absolute_difference_as_percent_of_the_mean_size": 21.3, "mean_absolute_difference_in_changes_between_members_as_percent_of_their_mean_size": 0.0}, "ωB97M-V against r²SCAN+rVV10": {"on_each_member's_sign": {"agree": 2, "disagree": 0}, "on_each_pair's_order": {"agree": 1, "disagree": 0}, "mean_difference": 0.125, "mean_absolute_difference_as_percent_of_the_mean_size": 6.2, "mean_absolute_difference_in_changes_between_members_as_percent_of_their_mean_size": 23.8}, "RPBE against r²SCAN+rVV10": {"on_each_member's_sign": {"agree": 2, "disagree": 0}, "on_each_pair's_order": {"agree": 1, "disagree": 0}, "mean_difference": -1.57, "mean_absolute_difference_as_percent_of_the_mean_size": 77.9, "mean_absolute_difference_in_changes_between_members_as_percent_of_their_mean_size": 9.5}}}]}